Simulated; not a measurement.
{"formula": "Ca5Si2O8(CO3)", "space_group": "P2_1/c", "property": "point defect", "of": {"defect": "interstitial Si"}, "method": {"name": "HSE06 supercell at one k-point, with the atoms held where r²SCAN left them after a search in PBEsol, and corrected for its size", "program": "VASP 6.6.1, with our DFT code for the band gap and the permittivities, and pydefect 0.10.1 for the correction"}, "notes": ["Charges from +4 to 0 were calculated, in a supercell of 152 atoms whose images lie 12.4 Å apart. There, at one mean-value k-point, away from Γ, VASP relaxed 19 defect structures with PBEsol, and then, with r²SCAN, the best at each charge that the defect held. A relaxation stops, often at its first step in the second functional, once it is predicted to gain under 4 meV more in the first or 8 meV in the second, and that gain is counted. One that runs out of steps may have up to 50 meV left. The size correction (after Kumagai and Oba) uses a static permittivity of 8.6 to 11.8 by axis.", "Only its likeliest places were calculated, so a lower one may have been missed. Only the nearest neighbours are listed, so longer bonds may be left out.", "The remaining notes are on the crystal's structure and ground state.", "The gap in r²SCAN is typically 20 to 30% too narrow, by our tests."], "caution": "Some of these results are doubtful; see the notes after them.", "values": {"host_band_gap_eV": 6.39, "stable_charges": [4, 2, 0], "further_charges_may_be_stable": true, "transition_levels": [{"charges": "+4/+2", "above_valence_band_eV": 2.16, "below_conduction_band_eV": 4.23}, {"charges": "+2/0", "above_valence_band_eV": 3.8, "below_conduction_band_eV": 2.59}]}, "structure": {"cell": {"a": 14.145, "b": 6.687, "c": 10.456, "beta": 101.35}, "sites": [["Ca", "4e", 0.0445, 0.0608, 0.2602], ["Ca", "4e", 0.111, 0.7418, 0.0323], ["Ca", "4e", 0.3262, 0.0082, 0.1333], ["Ca", "4e", 0.3308, 0.0086, 0.5458], ["Ca", "4e", 0.4264, 0.6599, 0.3595], ["Si", "4e", 0.1044, 0.2497, 0.0266], ["Si", "4e", 0.4434, 0.223, 0.3666], ["C", "4e", 0.2196, 0.6994, 0.3114], ["O", "4e", 0.0305, 0.1617, 0.8991], ["O", "4e", 0.0337, 0.1523, 0.6162], ["O", "4e", 0.1288, 0.7181, 0.2924], ["O", "4e", 0.1653, 0.0686, 0.1095], ["O", "4e", 0.17, 0.0766, 0.4769], ["O", "4e", 0.2638, 0.6974, 0.2141], ["O", "4e", 0.2703, 0.688, 0.4289], ["O", "4e", 0.3887, 0.1667, 0.7349], ["O", "4e", 0.4031, 0.505, 0.8607], ["O", "4e", 0.418, 0.1641, 0.9948], ["O", "4e", 0.4406, 0.7415, 0.1265]], "relaxed_in": "r²SCAN", "starting_structure": "a measured one from the Crystallography Open Database"}, "ground_state": {"method": "r²SCAN", "program": "our DFT code", "energy_above_hull_meV_per_atom": 0, "magnetic_order": "none"}, "notes_on_the_results": {"notes": ["VASP then ran HSE06 on five of the defect's structures and on the perfect cell, with the atoms held. Those are the states that were stable in r²SCAN or might become so, and the hybrid hasn't tested any other charge. The valence-band top is the perfect cell's highest level, moved by r²SCAN's step from its k-point to the true top, and the gap of 6.4 eV is HSE06's by our DFT code.", "As the Fermi level rises through the gap, the defect's charge goes from +4 to +2, then 0. (+4/+2) lies 2.16 eV above the valence-band top and 4.23 eV below the conduction-band bottom. It takes more than one electron at once (negative U), and there the charge +3 lies 0.79 eV higher. (+2/0) lies 3.80 eV above the valence-band top and 2.59 eV below the conduction-band bottom. It takes more than one electron at once (negative U), and there the charge +1 lies 0.15 eV higher. No negative state was found to be stable in the gap.", "Counting from the valence-band top, the study from r²SCAN's energies, in the same gap, has (+4/+2) at 2.09 eV; (+2/0) at 3.67 eV.", "At a charge of +2, it has 3 O at 1.74 to 1.87 Å. At a charge of 0, it has 2 O at 1.85 Å and 1 C at 2.00 Å, and one O atom has moved 0.9 Å towards it. At a charge of +4, it has 4 O at 1.57 to 1.72 Å, and 2 O atoms have moved 1.9 to 2.1 Å towards it.", "No run was made at a negative charge, since the search stops where PBEsol shows no level of the defect's own for more electrons, so such a state isn't ruled out.", "HSE06 often makes so wide a gap too narrow, by a few tenths of an eV or, in the widest, by over 2 eV, so levels may lie further from one edge or both than is given, and one just inside the true gap may be missed."], "on_the_method": {"known_error": "This sort of defect wasn't checked systematically, but donors' levels deeper than 0.1 eV were 0.3 eV from measured ones on average, and anion vacancies' 0.5 eV."}}, "run_times": {"this_property": ["Our DFT code, r²SCAN single point (76 atoms, 12 k-points): 11 s on 16 vCPUs (AMD EPYC).", "Our DFT code, HSE06 single point with band energies (76 atoms, 9 k-points, bands at 1 k-point): 6.3 min on 32 vCPUs (AMD EPYC).", "Our DFT code, r²SCAN single point with band energies (76 atoms, 30 k-points, bands at 4 k-points): 28 s on 16 vCPUs (AMD EPYC).", "Our DFT code, r²SCAN DFPT Γ-point phonons, permittivity and Born charges with their ground state (76 atoms, 12 k-points, further k-points of its own for the field's response): 6.1 min on 16 vCPUs (AMD EPYC).", "pydefect, finite-size charge corrections, 23 runs: 2 to 3 s each on 4 vCPUs, summing to 51 s.", "Its runs, timed or not, include those on the perfect crystal, and the semilocal search for the defect's structures."]}}